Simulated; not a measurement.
{"formula": "Ba6Te5S", "space_group": "C2/m", "property": "Bader charges", "method": {"name": "r²SCAN+rVV10, with Bader's analysis of the density", "program": "our DFT code", "known_error": "In our tests on over 100 crystals, our DFT code's and VASP's mean charges of an element differed by 0.01 e in the median, and by about 0.3 e at most, in perchlorates, where our DFT code's match a calculation with all the electrons."}, "notes": ["A Bader charge is not an oxidation state: in a salt it's usually smaller, and in an alloy it also counts how the atoms share the space.", "Our own script averages the atoms' charges, and gives any maximum of the density on a bond between two like atoms of a non-metal or metalloid to those atoms.", "The values leave out spin–orbit coupling.", "The remaining notes are on the crystal's structure and ground state.", "The gap in r²SCAN+rVV10 is typically 20 to 30% too narrow, by our tests.", "With spin–orbit coupling a gap in r²SCAN+rVV10 is usually too narrow, so it needn't be nearer the real one than the gap without."], "values": {"mean_charges_e": {"Ba": 1.42, "Te": -1.41, "S": -1.49}, "mean_basin_volumes_Å3": {"Ba": 29.5, "Te": 55.2, "S": 42.3}}, "structure": {"cell": {"a": 8.474, "b": 14.668, "c": 8.464, "beta": 109.52}, "sites": [["Ba", "4i", 0.263, 0, 0.7421], ["Ba", "8j", 0.2398, 0.3408, 0.7417], ["Te", "2a", 0, 0, 0], ["Te", "4g", 0, 0.3294, 0], ["Te", "4h", 0, 0.1662, 0.5], ["S", "2d", 0, 0.5, 0.5]], "relaxed_in": "r²SCAN+rVV10", "starting_structure": "a calculated one from the Alexandria database"}, "ground_state": {"method": "r²SCAN+rVV10", "program": "our DFT code", "energy_above_hull_meV_per_atom": 23, "magnetic_order": "none"}, "run_times": {"this_property": ["Our DFT code, r²SCAN+rVV10 single point with Bader charges (12 atoms, 100 k-points): 20 s on 16 vCPUs (AMD EPYC)."]}}